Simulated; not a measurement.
{"material": "amorphous SiO₂/largely crystalline HfO₂ with an oxide layer of 50% Ca and 50% Ta", "family": "dipole layers between amorphous silica and largely crystalline hafnia", "design": {"dopant": "Ta", "codopant": "Ca", "share": 50}, "added_cations_1e14_per_cm2": {"Ca": 3.63, "Ta": 3.63}, "method": "Learned potentials made this structure. NEP89 quenched the two films, and PET-MAD relaxed them, and then, with every mass set to 25 u, melted the middle of the stack at 5000 K, held it at 3200 K for 4.5 ps, cooled it to 1400 K in 9 ps and then to 100 K, and relaxed it. r²SCAN at 500 eV (PAW, Γ point, dipole correction) then relaxed it for up to 12 steps, towards 0.12 eV/Å. Atoms tagged 0 stayed where the potentials put them, and those tagged 2 moved as one body. The undoped stacks' and crystalline oxides' values were calculated beforehand in the DFT code, with the same PAW files. A threshold shift is the vacuum step of a blank, which is the same stack with a layer of HfO₂, less this stack's.", "check_against_measurements": "This method missed its check: for six elements, differences between mean shifts were 0.32 V off, where 0.25 was allowed and predicting no change gives 0.44. That supports a large change's direction, and not its size. The other quantities are unchecked. No measured shift was compared for Ca.", "limits": "There is no silicon channel, gate metal or fixed charge, and the layer was put at the interface by hand. The potentials have no explicit long-range electrostatics. PET-MAD's energies favour large dipoles more than r²SCAN's do, so it probably exaggerates differences between layers. The slab's free faces can set its gap. The melt's height is fixed by an assumed volume for each oxide, which the added thickness mostly repeats.", "note": "This is one small glass. Its step scatters from glass to glass by 0.6 to 1.2 V, depending on the layer, so only the mean of many is a prediction. A state's shares are as the DFT code divides it among the atoms, and another division would give other shares.", "zero_of_the_shifts": "The blank only adds HfO₂ to HfO₂, which should shift nothing, yet its vacuum step lies 0.26 ± 0.05 V from that of the stack with no layer, for an unknown cause. So the zero of these shifts is unsure by about that much, and those from the blank were mostly more negative than the measured ones.", "threshold_shift_of_all_cells_V": {"mean": -0.554, "standard_error": 0.076, "cells": 128, "mean_from_the_stack_with_no_layer": -0.289}, "r2SCAN": {"vacuum_step_hafnia_less_silica_eV": -1.506, "slab_gap_eV": 4.295, "highest_filled_state_shares": {"O": 0.96, "Si": 0.0, "Hf": 0.01, "Ta": 0.03, "Ca": 0.01}, "lowest_empty_state_shares": {"O": 0.39, "Si": 0.0, "Hf": 0.5, "Ta": 0.11, "Ca": 0.0}, "threshold_shift_V": -0.285, "largest_force_left_eV_per_angstrom": 0.114, "dopants": {"Ca": {"effective_coordination_number": 4.27, "oxygen_bond_angstrom": 2.347, "share_of_its_oxygens_on_Si": 0.5, "share_of_its_oxygens_on_Hf": 0.43}, "Ta": {"effective_coordination_number": 4.79, "oxygen_bond_angstrom": 1.933, "share_of_its_oxygens_on_Si": 0.22, "share_of_its_oxygens_on_Hf": 0.61}}, "Si_O_Si_bridges": 43, "oxygens_on_one_Si": 10, "O_O_bonds": 0}, "structure_from_the_learned_potentials": {"cell_angstrom": [10.5, 10.5, 29.0], "elements": "O O Si O Si O Si O O O O Si O Si O O Si O O O O O O Si O O O O Si O O O Si Si Si O O Si O O Si O Si O O Si Si O O Si O Si Si O Si Si O O O O O O O O O O O Si O O Si Si Hf O O Hf O Hf Hf O O O O O O Hf O Hf O O O O O Hf Hf O Hf Hf O O Hf Hf O O Hf Hf Hf O O Hf O Hf O O O O O O Hf Hf O O O Hf O Hf O O O O O O O O O O O O Hf O O O Hf Hf Ta O Ca Ta O O O O O O Ta Ca Ca O O O O Ca Ta O O O", "tags": "1110001100010010101011111100111101111010010011000101000010111001101101012222221122122222112122221221112112112121112222121212112111211111211211211111111111111111111111", "positions_angstrom": [[6.872, 2.834, 10.282], [2.905, 5.384, 9.975], [0.395, 6.294, 10.748], [10.055, 2.446, 8.952], [4.059, 4.326, 6.002], [10.076, 6.903, 7.794], [3.1, 6.226, 11.388], [7.94, 1.222, 12.22], [9.13, 8.247, 5.915], [6.52, 6.773, 7.757], [8.006, 0.011, 5.847], [4.55, 8.945, 10.714], [5.602, 4.932, 5.936], [1.937, 6.441, 5.694], [1.032, 7.431, 9.762], [5.473, 0.71, 6.584], [6.243, 8.294, 13.074], [7.048, 4.171, 7.989], [7.049, 7.159, 12.219], [9.766, 10.467, 7.7], [9.148, 0.326, 10.173], [5.478, 8.08, 9.733], [4.248, 10.412, 10.018], [3.318, 1.196, 9.478], [5.229, 4.854, 9.577], [9.562, 6.719, 11.561], [3.003, 5.303, 5.156], [2.064, 6.485, 7.319], [9.313, 0.411, 11.801], [9.092, 3.372, 11.378], [3.759, 2.775, 9.709], [3.927, 5.529, 12.565], [3.913, 1.186, 6.428], [8.06, 6.765, 11.009], [6.71, 4.268, 9.566], [9.661, 7.538, 14.818], [1.517, 6.118, 11.931], [9.46, 9.825, 6.21], [7.575, 5.366, 10.386], [7.665, 1.368, 8.042], [1.809, 9.397, 5.951], [8.05, 7.842, 9.799], [6.841, 5.403, 6.933], [6.835, 9.361, 7.96], [9.393, 9.577, 12.712], [10.279, 3.46, 10.266], [6.793, 7.977, 8.816], [0.389, 10.054, 5.426], [3.007, 0.001, 5.719], [5.264, 2.664, 16.171], [3.948, 2.685, 5.71], [3.784, 4.32, 9.119], [1.074, 7.456, 8.155], [0.328, 6.162, 5.389], [9.141, 1.09, 8.716], [9.542, 6.713, 6.267], [6.846, 2.529, 15.662], [3.537, 4.511, 7.483], [2.792, 1.889, 12.717], [6.611, 3.379, 12.819], [10.471, 5.012, 9.833], [3.166, 1.264, 7.874], [1.465, 8.93, 7.514], [1.158, 3.204, 11.066], [3.429, 7.831, 11.128], [2.218, 7.992, 5.189], [0.205, 1.132, 12.208], [7.621, 2.753, 11.756], [8.254, 5.712, 6.154], [1.975, 0.912, 10.311], [6.946, 0.243, 7.09], [1.601, 1.752, 11.68], [9.769, 8.802, 23.407], [2.765, 2.305, 21.838], [8.014, 4.709, 23.833], [8.018, 0.895, 22.318], [9.764, 2.307, 21.835], [4.516, 0.895, 22.321], [4.414, 5.073, 18.524], [7.762, 3.467, 19.741], [2.766, 7.553, 21.821], [1.017, 9.947, 23.839], [7.919, 8.877, 19.931], [8.02, 9.951, 23.839], [9.768, 5.026, 22.019], [6.268, 8.804, 23.411], [6.266, 10.28, 22.029], [1.019, 6.14, 22.301], [4.605, 3.628, 20.0], [9.392, 3.984, 14.739], [4.514, 9.95, 23.844], [1.02, 6.44, 20.08], [9.772, 7.553, 21.819], [2.768, 3.558, 23.419], [6.267, 3.562, 23.414], [8.015, 2.265, 23.79], [2.885, 2.32, 19.714], [9.766, 3.559, 23.417], [9.769, 10.28, 22.023], [2.915, 1.112, 18.122], [4.421, 10.379, 17.756], [8.22, 5.114, 18.765], [4.518, 2.263, 23.795], [10.17, 4.108, 19.161], [6.256, 7.635, 19.692], [1.017, 0.894, 22.317], [9.602, 2.273, 19.654], [0.83, 5.223, 16.294], [1.017, 7.504, 23.777], [9.881, 7.959, 19.723], [1.018, 4.703, 23.835], [1.012, 5.321, 18.297], [6.221, 0.767, 18.239], [4.6, 8.911, 19.423], [6.267, 5.026, 22.013], [8.02, 7.511, 23.772], [6.262, 2.306, 21.834], [2.769, 5.023, 22.021], [2.764, 7.96, 19.707], [8.018, 6.144, 22.299], [2.478, 7.111, 14.991], [4.519, 4.707, 23.835], [8.182, 6.469, 20.251], [2.767, 8.802, 23.409], [1.143, 8.993, 19.978], [7.965, 10.11, 18.331], [1.013, 2.26, 23.792], [4.413, 6.424, 20.149], [0.56, 9.845, 15.424], [7.428, 6.547, 15.819], [6.269, 7.556, 21.82], [9.798, 9.407, 18.329], [2.519, 3.988, 18.585], [2.737, 6.554, 18.119], [8.155, 9.481, 16.238], [4.485, 1.083, 20.209], [4.521, 7.51, 23.772], [5.379, 9.283, 12.107], [6.109, 2.274, 19.657], [2.767, 10.278, 22.025], [6.338, 5.858, 18.617], [2.738, 8.963, 17.629], [4.518, 6.142, 22.3], [9.452, 5.776, 15.792], [3.45, 7.515, 16.419], [7.175, 9.153, 14.101], [4.827, 1.823, 13.437], [8.698, 2.575, 15.846], [8.473, 4.32, 16.977], [6.642, 8.501, 17.821], [0.961, 1.535, 20.032], [4.685, 1.151, 16.065], [4.793, 8.95, 16.179], [9.119, 1.065, 14.897], [9.489, 9.456, 14.67], [1.016, 10.472, 17.547], [5.772, 5.184, 13.914], [4.617, 6.062, 16.608], [9.239, 1.678, 17.644], [9.702, 6.53, 18.016], [4.532, 3.562, 15.023], [2.279, 5.048, 14.14], [6.673, 8.22, 15.85], [5.337, 3.307, 17.676], [5.478, 7.462, 14.234], [8.036, 1.0, 20.101]]}, "structure_after_r2SCAN": {"cell_angstrom": [10.5, 10.5, 29.0], "elements": "O O Si O Si O Si O O O O Si O Si O O Si O O O O O O Si O O O O Si O O O Si Si Si O O Si O O Si O Si O O Si Si O O Si O Si Si O Si Si O O O O O O O O O O O Si O O Si Si Hf O O Hf O Hf Hf O O O O O O Hf O Hf O O O O O Hf Hf O Hf Hf O O Hf Hf O O Hf Hf Hf O O Hf O Hf O O O O O O Hf Hf O O O Hf O Hf O O O O O O O O O O O O Hf O O O Hf Hf Ta O Ca Ta O O O O O O Ta Ca Ca O O O O Ca Ta O O O", "tags": "1110001100010010101011111100111101111010010011000101000010111001101101012222221122122222112122221221112112112121112222121212112111211111211211211111111111111111111111", "positions_angstrom": [[6.853, 2.825, 10.255], [2.88, 5.399, 9.932], [0.373, 6.295, 10.731], [10.055, 2.446, 8.952], [4.059, 4.326, 6.002], [10.076, 6.903, 7.794], [3.07, 6.222, 11.353], [7.893, 1.232, 12.171], [9.13, 8.247, 5.915], [6.52, 6.773, 7.757], [8.006, 0.011, 5.847], [4.494, 8.94, 10.641], [5.602, 4.932, 5.936], [1.937, 6.441, 5.694], [1.005, 7.448, 9.762], [5.473, 0.71, 6.584], [6.162, 8.286, 12.948], [7.048, 4.171, 7.989], [6.988, 7.14, 12.145], [9.766, 10.467, 7.7], [9.124, 0.316, 10.15], [5.447, 8.076, 9.688], [4.187, 10.408, 9.977], [3.276, 1.208, 9.47], [5.212, 4.847, 9.58], [9.538, 6.693, 11.557], [3.003, 5.303, 5.156], [2.064, 6.485, 7.319], [9.264, 0.419, 11.767], [9.073, 3.379, 11.353], [3.724, 2.781, 9.716], [3.907, 5.5, 12.501], [3.913, 1.186, 6.428], [8.047, 6.749, 10.981], [6.691, 4.263, 9.554], [9.481, 7.495, 14.673], [1.496, 6.1, 11.9], [9.46, 9.825, 6.21], [7.574, 5.354, 10.353], [7.665, 1.368, 8.042], [1.809, 9.397, 5.951], [8.048, 7.846, 9.793], [6.841, 5.403, 6.933], [6.835, 9.361, 7.96], [9.316, 9.549, 12.612], [10.262, 3.473, 10.25], [6.793, 7.977, 8.816], [0.389, 10.054, 5.426], [3.007, 0.001, 5.719], [5.069, 2.619, 15.987], [3.948, 2.685, 5.71], [3.768, 4.321, 9.113], [1.074, 7.456, 8.155], [0.328, 6.162, 5.389], [9.141, 1.09, 8.716], [9.542, 6.713, 6.267], [6.639, 2.448, 15.462], [3.537, 4.511, 7.483], [2.739, 1.888, 12.688], [6.582, 3.409, 12.768], [10.46, 5.019, 9.804], [3.166, 1.264, 7.874], [1.465, 8.93, 7.514], [1.13, 3.216, 11.07], [3.392, 7.826, 11.09], [2.218, 7.992, 5.189], [0.154, 1.132, 12.192], [7.6, 2.77, 11.724], [8.254, 5.712, 6.154], [1.921, 0.923, 10.283], [6.946, 0.243, 7.09], [1.549, 1.751, 11.656], [9.533, 8.795, 23.189], [2.529, 2.298, 21.62], [7.778, 4.702, 23.616], [7.782, 0.888, 22.101], [9.527, 2.3, 21.618], [4.28, 0.888, 22.104], [4.185, 5.047, 18.316], [7.531, 3.459, 19.518], [2.53, 7.545, 21.604], [0.781, 9.94, 23.621], [7.687, 8.866, 19.767], [7.784, 9.944, 23.622], [9.531, 5.018, 21.801], [6.032, 8.796, 23.193], [6.03, 10.272, 21.812], [0.783, 6.133, 22.084], [4.378, 3.611, 19.783], [9.203, 3.929, 14.52], [4.278, 9.943, 23.627], [0.798, 6.421, 19.869], [9.536, 7.546, 21.601], [2.532, 3.551, 23.202], [6.03, 3.554, 23.197], [7.779, 2.258, 23.573], [2.658, 2.304, 19.497], [9.529, 3.552, 23.2], [9.532, 10.272, 21.806], [2.712, 1.109, 17.907], [4.198, 10.353, 17.539], [7.981, 5.096, 18.527], [4.282, 2.256, 23.577], [9.941, 4.1, 18.954], [6.033, 7.604, 19.489], [0.781, 0.887, 22.1], [9.371, 2.276, 19.446], [0.645, 5.15, 16.1], [0.781, 7.497, 23.56], [9.651, 7.924, 19.513], [0.781, 4.696, 23.618], [0.795, 5.298, 18.096], [5.993, 0.725, 18.041], [4.389, 8.885, 19.206], [6.031, 5.019, 21.796], [7.784, 7.503, 23.555], [6.026, 2.298, 21.617], [2.533, 5.016, 21.804], [2.549, 7.934, 19.487], [7.782, 6.136, 22.082], [2.291, 7.052, 14.773], [4.282, 4.7, 23.618], [7.954, 6.446, 20.024], [2.531, 8.794, 23.192], [0.93, 8.963, 19.75], [7.744, 10.088, 18.167], [0.777, 2.253, 23.574], [4.174, 6.403, 19.935], [0.42, 9.798, 15.312], [7.238, 6.479, 15.626], [6.033, 7.549, 21.603], [9.571, 9.39, 18.166], [2.293, 3.961, 18.364], [2.52, 6.528, 17.897], [7.995, 9.43, 16.101], [4.256, 1.071, 19.998], [4.284, 7.502, 23.555], [5.331, 9.313, 12.012], [5.886, 2.252, 19.445], [2.531, 10.27, 21.808], [6.101, 5.832, 18.404], [2.531, 8.939, 17.411], [4.281, 6.135, 22.083], [9.286, 5.706, 15.576], [3.245, 7.485, 16.199], [7.083, 9.138, 13.973], [4.808, 1.786, 13.283], [8.5, 2.535, 15.635], [8.262, 4.276, 16.753], [6.47, 8.442, 17.648], [0.732, 1.52, 19.81], [4.476, 1.116, 15.861], [4.632, 8.898, 16.006], [8.954, 0.999, 14.761], [9.355, 9.404, 14.557], [0.807, 10.456, 17.432], [5.715, 5.185, 13.892], [4.385, 6.002, 16.378], [9.019, 1.672, 17.455], [9.49, 6.497, 17.792], [4.354, 3.535, 14.849], [2.295, 4.87, 14.051], [6.516, 8.178, 15.691], [5.137, 3.273, 17.479], [5.343, 7.474, 14.08], [7.803, 0.998, 19.897]]}, "run_times": ["melt and quench of 2 cells with the learned potential PET-MAD, 64 runs (166 atoms): 2,098 to 5,606 s each on 4 vCPUs (AMD EPYC, Intel Xeon).", "r²SCAN relaxation, 128 runs (166 atoms): 123 to 838 s each on 16 vCPUs (AMD EPYC, Intel Xeon).", "HSE06 single point, 4 runs (166 atoms): 647 to 908 s each on 16 vCPUs (AMD EPYC, Intel Xeon)."]}